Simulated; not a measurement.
{"material": "amorphous SiO₂/largely crystalline HfO₂ with an oxide layer of Ac, at 3.6×10¹⁴ cations/cm²", "family": "thinner and thicker dipole layers between amorphous silica and largely crystalline hafnia", "design": {"dopant": "Ac", "codopant": null, "share": 50, "cations": 4}, "added_cations_1e14_per_cm2": {"Ac": 3.63}, "method": "Learned potentials made this structure. NEP89 quenched the two films, and PET-MAD relaxed them, and then, with every mass set to 25 u, melted the middle of the stack at 5000 K, held it at 3200 K for 4.5 ps, cooled it to 1400 K in 9 ps and then to 100 K, and relaxed it. r²SCAN at 500 eV (PAW, Γ point, dipole correction) then relaxed it for up to 12 steps, towards 0.12 eV/Å. Atoms tagged 0 stayed where the potentials put them, and those tagged 2 moved as one body. The undoped stacks' and crystalline oxides' values were calculated beforehand in the DFT code, with the same PAW files. A threshold shift is the vacuum step of a blank, which is the same stack with a layer of HfO₂, less this stack's. The blank's layer has as many cations as this one. What HSE06 adds to the blank is taken from a blank with eight. No cell was tested for whether bonds still join the silica to the hafnia.", "check_against_measurements": "At this dose the method failed its check. With La, Al and Y, mean shifts from the blank were 0.165 V off, where predicting no shift gives 0.166, though the three came out in the measured order. From the stack with no layer, which wasn't the check's zero, they were 0.05 V off. The measured values were interpolated or scaled from other doses, and the other elements and quantities are unchecked at this one. No measured shift was compared for Ac.", "limits": "There is no silicon channel, gate metal or fixed charge, and the layer was put at the interface by hand. The potentials have no explicit long-range electrostatics. PET-MAD's energies favour large dipoles more than r²SCAN's do, so it probably exaggerates differences between layers. The slab's free faces can set its gap. The melt's height is fixed by an assumed volume for each oxide, which the added thickness mostly repeats.", "note": "This is one small glass. Its step scatters from glass to glass by 0.6 to 1.2 V, depending on the layer, so only the mean of many is a prediction. A state's shares are as the DFT code divides it among the atoms, and another division would give other shares.", "zero_of_the_shifts": "The blank only adds HfO₂ to HfO₂, which should shift nothing, yet its vacuum step lies 0.21 ± 0.05 V from that of the stack with no layer, for an unknown cause. So the zero of these shifts is unsure by about that much, and those from the blank were mostly more negative than the measured ones.", "threshold_shift_of_all_cells_V": {"mean": -0.321, "standard_error": 0.074, "cells": 128, "mean_from_the_stack_with_no_layer": -0.108}, "r2SCAN": {"vacuum_step_hafnia_less_silica_eV": -0.818, "slab_gap_eV": 4.459, "highest_filled_state_shares": {"O": 0.93, "Si": 0.0, "Hf": 0.04, "Ac": 0.02}, "lowest_empty_state_shares": {"O": 0.47, "Si": 0.03, "Hf": 0.48, "Ac": 0.02}, "threshold_shift_V": 0.14, "largest_force_left_eV_per_angstrom": 0.098, "dopants": {"Ac": {"effective_coordination_number": 5.61, "oxygen_bond_angstrom": 2.502, "share_of_its_oxygens_on_Si": 0.43, "share_of_its_oxygens_on_Hf": 0.67}}, "Si_O_Si_bridges": 42, "oxygens_on_one_Si": 12, "O_O_bonds": 0}, "structure_from_the_learned_potentials": {"cell_angstrom": [10.5, 10.5, 28.0], "elements": "O Si O Si O O O O O O Si O Si O O O O Si O Si O O O Si O O Si O O O O Si Si Si O O Si O Si O O O O O O O Si Si Si O Si O Si Si O Si O O O O Si O Si Si O O O O O O Si O O Hf O O O O O O O Hf O O Hf O O Hf Hf Hf Hf O O O O O Hf O O O O O Hf O Hf Hf Hf O Hf O Hf Hf O O O Hf O Hf Hf O O O O Hf O O O O O O Hf O O Hf O O Hf O O Hf Hf O O O O O Ac Ac Ac O O O Ac O", "tags": "1000110001011011010110111001100111110001110011100010011110000100000001001121121222111222111222112121122121211221121121122122122221122211211222111111111111", "positions_angstrom": [[1.346, 3.222, 10.101], [8.499, 0.38, 6.319], [6.005, 5.307, 7.912], [9.253, 5.872, 6.854], [5.465, 2.824, 11.595], [7.015, 3.479, 9.684], [2.183, 1.842, 8.1], [8.112, 10.235, 7.762], [0.698, 2.908, 6.18], [6.723, 1.749, 14.348], [9.8, 2.844, 7.027], [6.778, 8.745, 9.005], [0.988, 1.89, 9.223], [5.594, 0.103, 7.293], [0.421, 4.477, 12.128], [7.883, 1.828, 11.678], [1.512, 9.627, 7.769], [6.54, 2.984, 15.315], [10.091, 1.973, 8.363], [8.156, 7.821, 9.292], [4.406, 4.126, 9.65], [7.318, 10.379, 5.307], [6.404, 0.857, 9.771], [1.67, 4.46, 11.168], [7.858, 4.025, 15.302], [7.854, 5.862, 6.022], [1.434, 7.113, 6.005], [9.745, 10.296, 12.094], [2.89, 8.262, 9.729], [1.994, 0.681, 5.74], [9.397, 4.352, 7.393], [10.37, 9.727, 10.679], [10.334, 0.05, 13.647], [2.117, 7.598, 11.014], [7.691, 6.747, 10.48], [3.557, 8.913, 14.868], [5.011, 2.874, 6.104], [5.503, 6.865, 5.804], [4.252, 7.87, 5.812], [6.527, 2.612, 16.944], [10.462, 1.626, 13.974], [0.716, 0.51, 10.095], [9.069, 6.907, 8.118], [4.816, 9.271, 5.096], [9.149, 9.017, 9.878], [0.747, 8.446, 11.075], [4.606, 4.215, 11.265], [2.5, 8.381, 8.16], [2.096, 2.129, 6.496], [8.59, 2.023, 6.297], [2.286, 8.514, 13.953], [5.71, 4.23, 5.523], [5.738, 3.947, 8.788], [6.707, 6.614, 11.826], [5.397, 5.62, 11.514], [6.717, 2.224, 10.677], [7.325, 5.75, 13.114], [1.685, 7.072, 7.625], [0.053, 6.23, 5.886], [9.991, 10.393, 6.013], [1.025, 9.971, 6.239], [3.126, 4.117, 11.891], [6.66, 10.376, 8.475], [6.28, 5.552, 6.311], [3.852, 8.416, 7.279], [5.303, 1.534, 5.222], [3.381, 3.003, 6.07], [5.571, 2.79, 7.649], [1.128, 8.597, 5.41], [9.032, 9.908, 14.414], [5.718, 0.02, 5.67], [2.946, 6.941, 5.319], [1.232, 5.806, 19.228], [4.487, 8.975, 16.701], [6.464, 9.184, 21.084], [2.703, 7.976, 17.472], [0.002, 7.784, 17.31], [6.461, 3.937, 21.085], [0.223, 4.595, 14.845], [8.214, 3.611, 22.896], [8.213, 8.862, 22.897], [4.711, 5.051, 21.379], [8.119, 7.699, 18.575], [5.358, 4.135, 15.24], [9.872, 1.366, 18.688], [9.962, 9.185, 21.081], [1.22, 1.169, 22.844], [8.212, 10.3, 21.371], [10.457, 6.351, 15.62], [3.165, 1.423, 18.673], [8.239, 3.903, 17.578], [9.965, 1.21, 20.89], [4.714, 1.169, 22.843], [2.96, 3.938, 21.086], [4.769, 5.268, 19.201], [8.579, 6.902, 15.333], [4.714, 10.299, 21.372], [4.7, 0.081, 19.285], [1.211, 3.609, 22.904], [8.179, 0.025, 19.061], [6.017, 10.317, 17.048], [6.463, 6.461, 20.894], [2.962, 7.715, 22.475], [1.309, 7.456, 14.703], [2.962, 2.462, 22.471], [4.691, 3.987, 17.374], [9.963, 2.464, 22.472], [1.294, 9.849, 13.801], [1.29, 9.427, 17.539], [1.208, 8.862, 22.898], [1.212, 5.05, 21.378], [9.844, 6.524, 18.814], [3.43, 2.543, 16.886], [2.965, 1.215, 20.884], [9.584, 2.56, 17.008], [3.083, 6.44, 18.678], [4.708, 3.609, 22.899], [6.483, 6.603, 18.842], [6.79, 6.04, 15.122], [9.966, 3.934, 21.085], [8.206, 1.172, 22.841], [1.142, 10.211, 19.282], [1.219, 6.422, 22.848], [1.211, 10.301, 21.37], [5.989, 7.766, 15.71], [2.967, 6.465, 20.891], [2.961, 9.189, 21.089], [9.962, 6.461, 20.894], [8.214, 6.421, 22.849], [9.832, 5.236, 17.286], [6.391, 1.16, 18.713], [6.461, 1.212, 20.885], [4.714, 8.859, 22.897], [6.464, 7.713, 22.476], [8.106, 2.532, 19.022], [8.225, 5.222, 19.262], [9.963, 7.717, 22.473], [4.99, 7.759, 18.32], [1.264, 2.202, 18.522], [6.461, 2.464, 22.469], [8.214, 5.051, 21.376], [4.713, 6.418, 22.853], [2.952, 0.009, 17.139], [4.852, 2.606, 18.922], [6.59, 5.369, 17.192], [1.916, 6.019, 10.663], [1.216, 2.773, 15.99], [8.185, 9.232, 16.692], [7.156, 10.268, 12.929], [6.428, 8.108, 12.349], [2.767, 7.918, 12.484], [10.24, 0.098, 17.04], [9.136, 3.567, 13.121], [3.134, 5.203, 17.152]]}, "structure_after_r2SCAN": {"cell_angstrom": [10.5, 10.5, 28.0], "elements": "O Si O Si O O O O O O Si O Si O O O O Si O Si O O O Si O O Si O O O O Si Si Si O O Si O Si O O O O O O O Si Si Si O Si O Si Si O Si O O O O Si O Si Si O O O O O O Si O O Hf O O O O O O O Hf O O Hf O O Hf Hf Hf Hf O O O O O Hf O O O O O Hf O Hf Hf Hf O Hf O Hf Hf O O O Hf O Hf Hf O O O O Hf O O O O O O Hf O O Hf O O Hf O O Hf Hf O O O O O Ac Ac Ac O O O Ac O", "tags": "1000110001011011010110111001100111110001110011100010011110000100000001001121121222111222111222112121122121211221121121122122122221122211211222111111111111", "positions_angstrom": [[1.275, 3.052, 10.212], [8.499, 0.38, 6.319], [6.005, 5.307, 7.912], [9.253, 5.872, 6.854], [5.429, 2.695, 11.565], [6.996, 3.448, 9.683], [2.183, 1.842, 8.1], [8.112, 10.235, 7.762], [0.698, 2.908, 6.18], [6.761, 0.951, 14.094], [9.8, 2.844, 7.027], [6.783, 8.728, 9.013], [0.983, 1.804, 9.213], [5.594, 0.103, 7.293], [0.399, 4.716, 11.96], [7.954, 1.733, 11.551], [1.512, 9.627, 7.769], [6.776, 2.177, 15.069], [10.091, 1.973, 8.363], [8.127, 7.748, 9.302], [4.385, 4.058, 9.627], [7.318, 10.379, 5.307], [6.369, 0.819, 9.757], [1.676, 4.43, 11.092], [8.125, 3.17, 15.035], [7.854, 5.862, 6.022], [1.434, 7.113, 6.005], [10.026, 10.154, 12.063], [2.978, 8.224, 9.689], [1.994, 0.681, 5.74], [9.397, 4.352, 7.393], [10.467, 9.57, 10.613], [10.576, -0.371, 13.666], [2.185, 7.394, 10.861], [7.664, 6.614, 10.409], [3.763, 8.193, 14.76], [5.011, 2.874, 6.104], [5.503, 6.865, 5.804], [4.252, 7.87, 5.812], [6.81, 1.753, 16.689], [10.781, 1.176, 14.04], [0.74, 0.368, 9.975], [9.069, 6.907, 8.118], [4.816, 9.271, 5.096], [9.088, 8.948, 9.979], [0.792, 8.221, 10.854], [4.572, 4.078, 11.253], [2.5, 8.381, 8.16], [2.096, 2.129, 6.496], [8.59, 2.023, 6.297], [2.434, 8.014, 13.881], [5.71, 4.23, 5.523], [5.738, 3.947, 8.788], [6.815, 6.246, 11.827], [5.394, 5.452, 11.513], [6.717, 2.175, 10.675], [7.48, 5.158, 12.89], [1.685, 7.072, 7.625], [0.053, 6.23, 5.886], [9.991, 10.393, 6.013], [1.025, 9.971, 6.239], [3.083, 4.016, 11.87], [6.66, 10.376, 8.475], [6.28, 5.552, 6.311], [3.852, 8.416, 7.279], [5.303, 1.534, 5.222], [3.381, 3.003, 6.07], [5.571, 2.79, 7.649], [1.128, 8.597, 5.41], [9.261, 9.385, 14.266], [5.718, 0.02, 5.67], [2.946, 6.941, 5.319], [1.502, 4.82, 19.017], [4.743, 8.086, 16.582], [6.749, 8.198, 20.878], [2.944, 7.018, 17.27], [0.26, 6.895, 17.186], [6.746, 2.951, 20.88], [0.675, 4.018, 14.582], [8.499, 2.625, 22.69], [8.499, 7.877, 22.691], [4.997, 4.066, 21.173], [8.38, 6.747, 18.358], [5.624, 3.357, 15.048], [10.165, 0.429, 18.49], [10.247, 8.2, 20.875], [1.505, 0.183, 22.638], [8.497, 9.314, 21.165], [10.696, 5.662, 15.435], [3.469, 0.487, 18.496], [8.521, 2.977, 17.363], [10.251, 0.225, 20.684], [4.999, 0.183, 22.637], [3.245, 2.952, 20.88], [5.041, 4.308, 19.001], [8.796, 6.052, 15.144], [4.999, 9.313, 21.166], [4.99, -0.882, 19.099], [1.496, 2.623, 22.698], [8.471, -0.922, 18.875], [6.305, 9.407, 16.891], [6.748, 5.476, 20.688], [3.247, 6.729, 22.27], [1.399, 7.016, 14.632], [3.247, 1.476, 22.265], [5.01, 3.048, 17.223], [10.248, 1.479, 22.266], [1.526, 9.394, 13.76], [1.561, 8.529, 17.301], [1.493, 7.876, 22.692], [1.498, 4.064, 21.173], [10.108, 5.578, 18.609], [3.763, 1.6, 16.733], [3.25, 0.229, 20.678], [9.927, 1.692, 16.889], [3.354, 5.495, 18.475], [4.994, 2.623, 22.694], [6.748, 5.69, 18.638], [6.985, 5.192, 14.935], [10.251, 2.948, 20.879], [8.491, 0.186, 22.635], [1.409, 9.228, 19.077], [1.504, 5.436, 22.642], [1.496, 9.316, 21.165], [6.149, 6.819, 15.623], [3.252, 5.479, 20.686], [3.246, 8.204, 20.883], [10.247, 5.475, 20.688], [8.5, 5.435, 22.644], [10.108, 4.355, 17.018], [6.692, 0.211, 18.527], [6.746, 0.226, 20.679], [4.999, 7.873, 22.691], [6.749, 6.727, 22.27], [8.352, 1.589, 18.8], [8.521, 4.259, 19.058], [10.248, 6.731, 22.267], [5.199, 6.815, 18.216], [1.573, 1.272, 18.43], [6.746, 1.478, 22.263], [8.5, 4.065, 21.17], [4.998, 5.433, 22.648], [3.255, -0.923, 17.023], [5.184, 1.664, 18.757], [6.877, 4.463, 17.012], [2.061, 5.855, 10.355], [1.569, 2.298, 16.014], [8.455, 8.345, 16.434], [7.461, 9.823, 12.539], [6.608, 7.649, 12.552], [2.801, 7.527, 12.348], [10.494, -0.82, 16.865], [9.567, 3.088, 12.928], [3.395, 4.226, 16.963]]}, "run_times": ["melt and quench of 2 cells with the learned potential PET-MAD, 64 runs (154 atoms): 1,925 to 4,629 s each on 4 vCPUs (AMD EPYC, Intel Xeon).", "r²SCAN relaxation, 128 runs (154 atoms): 229 to 1,231 s each on 16 vCPUs (AMD EPYC, Intel Xeon).", "HSE06 single point, 4 runs (154 atoms): 626 to 1,275 s each on 16 vCPUs (AMD EPYC)."]}